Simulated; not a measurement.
{"material": "A free film of monoclinic (P2₁/c) HfO2 with (-111) faces, 6 layers of cations thick, at its crystal's own lattice, bare, doped with 1 × (1 Be for Hf and 1 O vacancy) in the cell", "series": ["A free film of monoclinic (P2₁/c) HfO2 with (-111) faces, 6 layers of cations thick, at its crystal's own lattice, bare, doped with 1 × (a dopant's neutral group) in the cell. What changes is the dopant.", "A free film of a compound in the phase monoclinic (P2₁/c) with (-111) faces, 6 layers of cations thick, at its crystal's own lattice, bare, doped with 1 × (1 Be for the host's cation and 1 O vacancy) in the cell. What changes is the compound.", "A free film of HfO2, 6 layers of cations thick, with 4 in each, at its crystal's own lattice, doped with 1 × (1 Be for Hf and 1 O vacancy) in the cell. What changes is the phase and its face."], "method": "Plane-wave PAW DFT in VASP 6.6.1, with static nuclei and a 600 eV cutoff, on a neutral periodic film of Hf23BeO47 with 14 Å of vacuum and a dipole correction. It was cut from the crystal's r²SCAN+rVV10 structure (indexed on a cell of 5.087, 5.183 and 5.249 Å at 90.0°, 99.3° and 90.0°), with a face of 6.693 × 7.262 Å at 63.7°. Energies are on a 1×2 k-mesh that is shifted off Γ. Levels are on a 2×2 one with Γ, which can miss a band's edge, and so are HSE06's energies, as differences from r²SCAN+rVV10's. One-shot HSE06 is HSE06's energy and levels on r²SCAN+rVV10's orbitals, without self-consistency. There is no vibrational energy, substrate or electrode. The cell has 24 cation sites, 4 in each layer, so the dopants aren't dilute. At each depth the learned potential PET-MAD, with an electrostatic term of ours, searched their sites and surroundings, from the undoped film's r²SCAN+rVV10 structure. The dopants stay in the named layers of cations, or for an anion beside them, and anything that only balances their charge may lie about a layer further. The middle is only 2 layers under a face's, so it isn't the bulk. It is both central layers, which dopants may share, so the sign of the vacuum's step there can depend on which the search took. r²SCAN+rVV10 relaxed the lowest few, with every atom free and steps from PET-MAD, and the other functionals' values are single points on the lowest that keeps the phase, or failing that the lowest. For the solution energy the undoped film takes up 1 cation of wurtzite BeO and gives off 1 cation of monoclinic HfO2. By our own mark, a doped film keeps its phase if the bonds of the half of its cations that lie furthest from the dopants are, as vectors, within 0.16 Å of the undoped film's on average.", "known_errors": ["r²SCAN+rVV10's segregation energies, against 4 estimated from annealed surfaces (Y in ZrO2 and Al2O3, Ca in MgO and Mg in Al2O3): 143% off on average (our mark is 50%), and 3 are too large in size; 4 of 4 have the right sign. This missed our marks. Their trends across dopants, and the solution energies, are unchecked.", "The crystals' ionisation energies in HSE06, one-shot or self-consistent, against 9 from photoemission on oxides and GaN: 7% off on average (our mark is 10%), and 3 are too large in size; the changes between them are 71% off (mark 50%), and 24 of 27 go the right way. This missed our marks.", "A search with twice the effort, from another seed, found a lower form, by over 0.05 eV a cell, in 3 of 35 of the dopants' depths that keep their phase. The largest gain was 1.05 eV a cell, or 70% of their mean solution energy.", "In PBEsol, Quantum ESPRESSO's energies for each area differ from VASP's by 1.1% on average, in 82 of our bare films.", "On average over the 348 of our bare HfO2 films that had both, one-shot HSE06 differs from self-consistent HSE06 by 0.3% in the energy for each area, +0.05 eV (+0.6%) in the ionisation energy and +0.13 eV (+2.5%) in the gap.", "Another code, our DFT code, with its own PAW files, puts the polar, antipolar and tetragonal crystals' r²SCAN+rVV10 energies over the monoclinic's within 2.1 meV per cation of VASP's, and within 3.5%.", "A dopant's own empty level may be further off. One-shot gaps are wider than self-consistent ones by 10% in TiO2, 32% in CeO2, and within 5% of them in our other compounds that had both.", "A doped film often has several nearly tied forms, and which is lowest can change the vacuum's step by 1 eV, or as much as its whole size."], "doubts": ["Some of these results are doubtful; see the notes after them."], "thickness_at_the_crystal's_density_nm": 1.88, "segregation_energy_eV_per_Be": {"about": "The film's energy with the dopants there, over that with them in its middle.", "in the top layer": {"r²SCAN+rVV10": -2.266, "r²SCAN": -2.101, "PBEsol": -1.971, "LDA": -2.131, "one-shot HSE06": -2.032, "methods_agree_on_the_sign": "yes"}, "in the second layer": {"r²SCAN+rVV10": -0.681, "r²SCAN": -0.519, "PBEsol": -0.534, "LDA": -0.731, "one-shot HSE06": -0.444, "methods_agree_on_the_sign": "yes"}}, "about_the_edges": "Against the vacuum beside each face. The film's own edges are its last filled and first empty levels, wherever in the film they lie.", "the_undoped_film's_own_edges_eV": {"r²SCAN+rVV10": {"top": {"ionisation_energy": 6.85, "electron_affinity": 2.66}, "bottom": {"ionisation_energy": 6.85, "electron_affinity": 2.66}, "gap": 4.19}, "one-shot HSE06": {"top": {"ionisation_energy": 7.6, "electron_affinity": 2.2}, "bottom": {"ionisation_energy": 7.6, "electron_affinity": 2.19}, "gap": 5.4}}, "about_the_sites": "Coordinations are Hoppe's effective ones, with their weighted bond lengths, and charges are Bader's. A vacancy's place is the undoped film's O site that is left over when the others are paired with the doped film's anions. Those often move so that two or more sites share the vacancy, and another of them, a few Å away, could then as well have been given.", "with_the_dopants": {"in the top layer": {"search": "PET-MAD relaxed 595 starts, of which 0 left the phase, and r²SCAN+rVV10 relaxed 4. Of PET-MAD's starts, 3 came from the forms that like dopants or hosts take. The others ended +0.43, +0.48 and +0.49 eV from this one.", "r²SCAN+rVV10_change_in_the_bonds_far_from_them_A": 0.01, "that_change_in_each_layer_from_the_top_A": [0.64, 0.08, 0.03, 0.01, 0.01, 0.01], "solution_energy_eV_per_Be": {"r²SCAN+rVV10": 1.119, "r²SCAN": 1.071, "PBEsol": 1.095, "LDA": 1.178, "one-shot HSE06": 1.027, "methods_agree_on_the_sign": "yes"}, "change_from_the_undoped_film_in_the_top's_vacuum_over_the_bottom's_eV": {"r²SCAN+rVV10": 0.32, "r²SCAN": 0.32, "PBEsol": 0.29, "LDA": 0.29}, "the_film's_own_edges_eV": {"r²SCAN+rVV10": {"top": {"ionisation_energy": 7.07, "electron_affinity": 2.97}, "bottom": {"ionisation_energy": 6.75, "electron_affinity": 2.65}, "gap": 4.1}, "one-shot HSE06": {"top": {"ionisation_energy": 7.84, "electron_affinity": 2.5}, "bottom": {"ionisation_energy": 7.52, "electron_affinity": 2.18}, "gap": 5.34}}, "r²SCAN+rVV10_sites": [{"what": "Be", "depth_under_the_top_layer_A": 0.22, "coordination": 3.0, "bond_A": 1.575, "bader_charge_e": 1.73}, {"what": "O vacancy", "depth_under_the_top_layer_A": -1.41, "distances_to_those_before_A": [2.57]}]}, "in the second layer": {"search": "PET-MAD relaxed 592 starts, of which 0 left the phase, and r²SCAN+rVV10 relaxed 4. Of PET-MAD's starts, 10 came from the forms that like dopants or hosts take. The others ended +0.22, +0.34 and +0.39 eV from this one.", "r²SCAN+rVV10_change_in_the_bonds_far_from_them_A": 0.03, "that_change_in_each_layer_from_the_top_A": [0.9, 0.52, 0.13, 0.05, 0.02, 0.01], "solution_energy_eV_per_Be": {"r²SCAN+rVV10": 2.703, "r²SCAN": 2.653, "PBEsol": 2.532, "LDA": 2.578, "one-shot HSE06": 2.616, "methods_agree_on_the_sign": "yes"}, "change_from_the_undoped_film_in_the_top's_vacuum_over_the_bottom's_eV": {"r²SCAN+rVV10": -0.33, "r²SCAN": -0.33, "PBEsol": -0.29, "LDA": -0.28}, "the_film's_own_edges_eV": {"r²SCAN+rVV10": {"top": {"ionisation_energy": 6.51, "electron_affinity": 2.32}, "bottom": {"ionisation_energy": 6.83, "electron_affinity": 2.64}, "gap": 4.19}, "one-shot HSE06": {"top": {"ionisation_energy": 7.26, "electron_affinity": 1.84}, "bottom": {"ionisation_energy": 7.59, "electron_affinity": 2.17}, "gap": 5.42}}, "r²SCAN+rVV10_sites": [{"what": "Be", "depth_under_the_top_layer_A": 2.73, "coordination": 3.0, "bond_A": 1.577, "bader_charge_e": 1.74}, {"what": "O vacancy", "depth_under_the_top_layer_A": -0.64, "distances_to_those_before_A": [4.78]}]}, "in the middle": {"search": "PET-MAD relaxed 578 starts, of which 3 left the phase, and r²SCAN+rVV10 relaxed 3. Of PET-MAD's starts, 6 came from the forms that like dopants or hosts take. The others ended +0.03 and +0.20 eV from this one.", "r²SCAN+rVV10_change_in_the_bonds_far_from_them_A": 0.02, "that_change_in_each_layer_from_the_top_A": [0.04, 0.11, 0.59, 0.04, 0.01, 0.0], "solution_energy_eV_per_Be": {"r²SCAN+rVV10": 3.384, "r²SCAN": 3.172, "PBEsol": 3.066, "LDA": 3.309, "one-shot HSE06": 3.06, "methods_agree_on_the_sign": "yes"}, "change_from_the_undoped_film_in_the_top's_vacuum_over_the_bottom's_eV": {"r²SCAN+rVV10": 0.38, "r²SCAN": 0.39, "PBEsol": 0.35, "LDA": 0.35}, "the_film's_own_edges_eV": {"r²SCAN+rVV10": {"top": {"ionisation_energy": 6.79, "electron_affinity": 3.43}, "bottom": {"ionisation_energy": 6.41, "electron_affinity": 3.04}, "gap": 3.37}, "one-shot HSE06": {"top": {"ionisation_energy": 7.55, "electron_affinity": 2.9}, "bottom": {"ionisation_energy": 7.16, "electron_affinity": 2.51}, "gap": 4.65}}, "r²SCAN+rVV10_sites": [{"what": "Be", "depth_under_the_top_layer_A": 6.01, "coordination": 3.0, "bond_A": 1.564, "bader_charge_e": 1.73}, {"what": "O vacancy", "depth_under_the_top_layer_A": 6.03, "distances_to_those_before_A": [2.66]}]}}, "r²SCAN+rVV10_structure_with_the_dopants_in_the_top_layer": {"cell_A": [[6.693, 0.0, 0.0], [3.221, 6.509, 0.0], [0.0, 0.0, 31.9]], "fractional_positions": {"O": "0.7796 0.0048 0.7800; 0.0843 0.1713 0.7671; 0.4095 0.4809 0.7653; 0.8212 0.5421 0.7589; 0.4781 0.1467 0.7249; 0.0666 0.6967 0.7220; 0.4409 0.7777 0.7159; 0.7920 0.2290 0.6936; 0.1375 0.3542 0.6803; 0.7162 0.8655 0.6723; 0.3923 0.5143 0.6582; 0.1204 0.8930 0.6474; 0.7962 0.5386 0.6316; 0.3554 0.0655 0.6267; 0.7225 0.1784 0.6146; 0.0960 0.5925 0.5924; 0.4535 0.7143 0.5815; 0.0145 0.2380 0.5751; 0.6958 0.8854 0.5611; 0.4197 0.2612 0.5483; 0.1012 0.9082 0.5337; 0.6610 0.4319 0.5271; 0.0175 0.5555 0.5154; 0.4011 0.9589 0.4948; 0.7580 0.0816 0.4829; 0.3177 0.6065 0.4763; 0.9992 0.2535 0.4625; 0.7225 0.6286 0.4489; 0.4052 0.2760 0.4355; 0.9641 0.8004 0.4287; 0.3215 0.9245 0.4171; 0.7018 0.3291 0.3959; 0.0642 0.4479 0.3846; 0.6200 0.9764 0.3779; 0.3053 0.6202 0.3645; 0.0267 0.9989 0.3508; 0.7129 0.6453 0.3369; 0.2675 0.1710 0.3297; 0.6264 0.2823 0.3178; 0.0148 0.6950 0.2981; 0.3680 0.8238 0.2874; 0.9220 0.3498 0.2808; 0.5980 0.9935 0.2565; 0.3306 0.3566 0.2488; 0.0309 0.0223 0.2374; 0.5646 0.5358 0.2338; 0.9438 0.6660 0.2200", "Hf": "0.7556 0.2670 0.7561; 0.1732 0.3746 0.7455; 0.7187 0.8345 0.7391; 0.5112 0.2054 0.6635; 0.0378 0.6551 0.6542; 0.4728 0.7551 0.6518; 0.9937 0.2033 0.6422; 0.8143 0.5743 0.5651; 0.3415 0.0208 0.5573; 0.7746 0.1240 0.5517; 0.2995 0.5727 0.5432; 0.1202 0.9422 0.4665; 0.6450 0.3891 0.4586; 0.0771 0.4931 0.4533; 0.6019 0.9399 0.4450; 0.4231 0.3102 0.3688; 0.9483 0.7592 0.3602; 0.3856 0.8562 0.3540; 0.9036 0.3127 0.3467; 0.2458 0.1282 0.2654; 0.7359 0.6780 0.2648; 0.6849 0.2373 0.2564; 0.1988 0.6807 0.2479", "Be": "0.3047 0.6808 0.7379"}}, "notes_on_the_results": {"doubts": ["With the dopants in the second layer, the O vacancy has ended at or partly at the top face, so the values there include its own segregation."]}, "run_times": ["a crystal's r²SCAN+rVV10 relaxation in VASP, with steps from PET-MAD (12 atoms): 473 s on 16 vCPUs (AMD EPYC).", "a search of the faces with the learned potential PET-MAD, 2 runs (72 atoms): 205 to 261 s each on 16 vCPUs (AMD EPYC).", "a film's r²SCAN+rVV10 relaxation in VASP, with steps from PET-MAD, 12 runs (71 to 72 atoms): 737 to 1,813 s each on 16 vCPUs (AMD EPYC, Intel Xeon).", "a search of the dopants' sites with the learned potential PET-MAD, 12 runs (71 atoms): 191 to 395 s each on 32 vCPUs (AMD EPYC, Intel Xeon).", "a search of the dopants' sites with the learned potential PET-MAD, 5 runs (71 atoms): 63 to 148 s each on 8 vCPUs (AMD EPYC, Intel Xeon).", "a film's single points in VASP, in r²SCAN+rVV10, r²SCAN, PBEsol and the LDA, with Bader's charges by critic2, 4 runs (71 to 72 atoms): 1,076 to 1,692 s each on 16 vCPUs (AMD EPYC, Intel Xeon).", "a film's one-shot HSE06 single point in VASP, after one in r²SCAN+rVV10, 4 runs (71 to 72 atoms): 930 to 1,364 s each on 32 vCPUs (AMD EPYC, Intel Xeon).", "a crystal's single points in VASP, in r²SCAN+rVV10, r²SCAN, PBEsol and the LDA, with Bader's charges by critic2, 2 runs (4 to 12 atoms): 53 to 213 s each on 8 vCPUs (AMD EPYC).", "a crystal's one-shot HSE06 single point in VASP, after one in r²SCAN+rVV10, 3 runs (4 to 12 atoms): 38 to 283 s each on 8 vCPUs (AMD EPYC).", "a crystal's r²SCAN+rVV10 relaxation in VASP, with steps from PET-MAD (4 atoms): 88 s on 8 vCPUs (AMD EPYC).", "a crystal's single points in VASP, in r²SCAN+rVV10, r²SCAN, PBEsol and the LDA, with Bader's charges by critic2 (12 atoms): 176 s on 16 vCPUs (AMD EPYC)."]}